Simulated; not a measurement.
{"formula": "Sr2Pb2HoCu3O8", "space_group": "P4/mmm", "property": "relaxed structure and formation energy", "method": {"name": "r²SCAN+U (U = 3 eV on Cu)", "program": "our DFT code", "known_error": "On oxides, oxysalts and halides of mono- and divalent Cu in our tests, each left out of the fit of its elements' energies, it missed measured formation enthalpies by 0.02 eV per atom on average. Its competing phases and elements may have used any of our builds. Put on one zero, their energies agreed within 0.13 meV per atom in nine of ten, but about one magnetic run in fifty ended in another state."}, "notes": ["A learned potential took the relaxation's first steps, and DFT finished it. No distortion of lower symmetry was looked for, except any that an order of spins or orbitals brings, so the crystal may be unstable against one.", "The values with spin–orbit coupling rest on a further run, with no atom moved and the spins started along c. All the others leave it out. In our tests on four compounds of Pb, formation energies lay 0.12 eV per atom below measured enthalpies on average without the coupling, and 0.03 below with it.", "The hull is built from a list of measured and predicted phases of these elements, in the same method. Most of those were relaxed by a learned potential and then loosely by DFT, which in a few left the potential's cell as it was.", "The energies of the metals with a U, and of O₂, F₂ and Cl₂, each have a shift that is fitted to measured formation enthalpies.", "A label such as Cu1 counts that element's sites, in the structure's order.", "A real form can lie above another if it is made at high pressure or temperature. DFT can also misrank two forms, as r²SCAN puts rutile above anatase, and hcp Co above bcc.", "Ho is calculated as trivalent, with its 4f electrons held in the core, so their moment and levels are left out. Its PAW file is pslibrary's, regenerated with an added f projector that was set by agreement with VASP.", "Holding 4f in the core leaves false steps in formation energy from one lanthanide to the next. In our tests against measurement, and relative to La₂O₃, the sesquioxides in plain r²SCAN are bound too weakly by 0.4 eV for each Pr, 0.25 for Nd and 0.1 for Sm, and too strongly by up to 0.1 for Tb to Er and 0.2 for Tm. Gd's and Lu's, with 4f in the valence, are 0.15 and 0.2 too weak on that scale. The steps are smaller in alloys. The energy above the hull mostly cancels these steps. A frozen 4f shell overstates the lanthanides' contraction. In our r²SCAN tests against measured cells, insulators' volumes were typically 2% too large with Pr or Nd and 1 to 2% too small with Dy to Tm, against 0.5% too large with Y, La or Lu.", "Its gap is called direct or indirect in the zone of the magnetic cell, which is twice as large as the crystal's primitive cell and folds its bands.", "In our tests on ten oxides and oxychlorides of divalent Cu, the gap in r²SCAN with a U missed measured ones by 0.4 eV on average, and was from 1.0 too narrow to 0.4 too wide.", "Its values with spin–orbit coupling are our DFT code's without it, plus the changes that VASP finds in r²SCAN+U, since our DFT code can't add it with our PAW files that hold 4f electrons in the core.", "r²SCAN+U can choose the wrong magnetic order, or give one to a crystal that really has none.", "Where Cu is beyond divalent, the gap and the moments can be false: r²SCAN with a U gave both to LaCuO₃, whose films are paramagnetic metals (Wang et al., arXiv:2504.07369, 2025)."], "caution": "Some of these results are doubtful; see the notes after them.", "structure": {"cell": {"a": 3.801, "c": 15.791}, "sites": [["Sr", "2g", 0, 0, 0.219], ["Pb", "2h", 0.5, 0.5, 0.386], ["Ho", "1a", 0, 0, 0], ["Cu", "1b", 0, 0, 0.5], ["Cu", "2h", 0.5, 0.5, 0.1035], ["O", "2g", 0, 0, 0.382], ["O", "2h", 0.5, 0.5, 0.2499], ["O", "4i", 0, 0.5, 0.0904]], "relaxed_in": "r²SCAN+U (U = 3 eV on Cu)", "before_relaxation": {"source": "a calculated one from the Materials Project", "space_group": "P4/mmm", "cell": {"a": 3.829, "c": 15.992}, "sites": [["Sr", "2g", 0, 0, 0.2207], ["Pb", "2h", 0.5, 0.5, 0.3875], ["Ho", "1a", 0, 0, 0], ["Cu", "1b", 0, 0, 0.5], ["Cu", "2h", 0.5, 0.5, 0.1033], ["O", "2g", 0, 0, 0.3835], ["O", "2h", 0.5, 0.5, 0.2507], ["O", "4i", 0, 0.5, 0.0904]]}}, "values": {"formation_energy_eV_per_atom": -1.995, "energy_above_hull_meV_per_atom": 16, "band_gap_eV": 1.07, "gap_is_direct": false, "least_direct_gap_eV": 1.09, "density_g_per_cm3": 7.81, "volume_Å3_per_atom": 14.26, "magnetic_order_without_4f_moments": "antiferromagnetic", "kind_of_order_is_decided_in_this_method": true, "net_moment_without_4f_moments_μB_per_formula_unit": 0.0, "formation_energy_with_spin_orbit_eV_per_atom": -1.974, "band_gap_with_spin_orbit_eV": 0.98, "dimensions_of_bonding": 3, "is_polar": false, "nearest_neighbours_Å": {"Cu–O": 1.86, "Pb–O": 2.15, "Ho–O": 2.38, "Sr–O": 2.57}, "neighbours": {"Sr": "9 O (1 at 2.57, 4 at 2.73 and 4 at 2.78 Å)", "Pb": "5 O (1 at 2.15 and 4 at 2.69 Å)", "Ho": "8 O at 2.38 Å [HoO₈ cube]", "Cu1": "2 O at 1.86 Å (180° apart)", "Cu2": "5 O (4 at 1.91 and 1 at 2.31 Å) [CuO₅ square pyramid]", "O1": "1 Cu at 1.86 Å, 1 Sr at 2.57 Å and 4 Pb at 2.69 Å", "O2": "1 Pb at 2.15 Å, 1 Cu at 2.31 Å (Pb–O–Cu 180°) and 4 Sr at 2.73 Å", "O3": "2 Cu at 1.91 Å (168° apart), 2 Ho at 2.38 Å and 2 Sr at 2.78 Å"}, "shortest_distances_of_other_pairs_Å": {"Ho–Cu": 3.15, "Pb–Cu": 3.24, "Sr–Cu": 3.25, "Cu–Cu": 3.27, "Sr–Ho": 3.46, "Pb–Pb": 3.6, "Sr–Pb": 3.77, "Sr–Sr": 3.8, "Ho–Ho": 3.8}, "lowest_mixture_of_other_formulas": [{"formula": "SrCuO2", "space_group": "Cmcm", "share_of_atoms": 0.5, "formation_energy_eV_per_atom": -1.993, "structure_is_from": "the Materials Project"}, {"formula": "PbO", "space_group": "P4/nmm", "share_of_atoms": 0.25, "formation_energy_eV_per_atom": -1.322, "structure_is_from": "the Materials Project"}, {"formula": "Ho2O3", "space_group": "Ia-3", "share_of_atoms": 0.156, "formation_energy_eV_per_atom": -4.035, "structure_is_from": "the Materials Project"}, {"formula": "Cu2O", "space_group": "Pn-3m", "share_of_atoms": 0.094, "formation_energy_eV_per_atom": -0.575, "structure_is_from": "the Materials Project"}], "energy_above_that_mixture_meV_per_atom": 16}, "notes_on_the_results": {"notes": ["Through its 9 O, Sr shares faces with 4 Sr, 1 Ho and 4 Cu, edges with 4 Pb, and corners with 4 Sr, 4 Ho and 1 Cu. Through its 5 O, Pb shares edges with 4 Sr and 4 Pb, and corners with 4 Pb (Pb–O–Pb 177°) and 5 Cu. Through its 8 O, Ho shares faces with 2 Sr, edges with 4 Ho and 8 Cu, and corners with 8 Sr. Through its 2 O, Cu1 shares corners with 2 Sr and 8 Pb. Through its 5 O, Cu2 shares faces with 4 Sr, edges with 4 Ho, and corners with 1 Pb and 4 Cu (Cu–O–Cu 168°).", "The formation energy is relative to fcc Sr (ferromagnetic in r²SCAN, unlike the real metal; the moments lower that metal by about 8 meV per Sr atom), fcc Pb, hcp Ho (taken without spin, though weak 5d moments would lower that metal by about 20 meV per atom in r²SCAN with 4f frozen), Cu's fitted energy and O₂'s fitted energy.", "Another structure of this formula, one from the Materials Project in space group P2_1/c, lies 10 meV per atom below the crystal. That structure has a formation energy of −2.006 eV per atom and 14.4 Å³ per atom, and is listed with 32 atoms in its primitive cell. On its own mesh of k-points, that structure's gap is 1.2 eV in r²SCAN+U (a full calculation may find another magnetic order, and a gap that differs by about 1 eV).", "The relaxed crystal is itself among the listed phases, one from the Materials Project, and the Materials Project or the COD lists a sample in its space group.", "Occupations of the d shells' natural orbitals, out of 1 for each spin, with U = 3 eV on Cu: Cu1, 1.00 × 2, 0.99 × 2, 0.87 in both spins; Cu2, majority 1.00 × 3, 0.98, 0.97 and minority 1.00 × 3, 0.97, 0.43.", "The electrons with a U may settle in several states, and this is the lowest that a search found in this cell.", "In VASP's r²SCAN+U, the gap with spin–orbit coupling is 1.34 eV, against 1.43 eV without it. VASP's runs for spin–orbit coupling didn't start from its filling of the orbitals, and with a U they may have ended in others."]}, "run_times": {"relaxation_and_ground_state": ["Our DFT code, r²SCAN+U single point, 8 runs: from 13 s to 54 s (both of those: 16 atoms, 36 k-points, spin-polarised) on 4 vCPUs (AMD EPYC), summing to 3.6 min.", "Our DFT code, r²SCAN+U single point, 11 runs (spin-polarised): from 17 s to 51 s (both of those: 32 atoms, 72 k-points, light settings) on 16 vCPUs (AMD EPYC), summing to 5.0 min.", "Our DFT code, r²SCAN+U search for the lowest filling of the orbitals, 2 runs (spin-polarised, light settings): 16 s (32 atoms, 9 k-points) and 83 s (16 atoms, 16 k-points) on 4 vCPUs (AMD EPYC).", "Our DFT code, r²SCAN+U relaxation, 2 runs (spin-polarised): 28 s (32 atoms, 18 k-points, 6 steps) and 73 s (16 atoms, 196 k-points, 8 steps) on 16 vCPUs (AMD EPYC).", "Our DFT code, r²SCAN+U single point with band energies, 2 runs (32 atoms, 100 k-points, spin-polarised): 28 s (bands at 6 k-points) and 36 s (bands at 25 k-points) on 16 vCPUs (AMD EPYC)."]}}